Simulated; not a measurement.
{"formula": "BaB2S4", "space_group": "Cc", "property": "band gap under pressure", "method": {"name": "r²SCAN, from cells of slightly less and more volume with the shape and atoms relaxed, at 0 K", "program": "dft", "known_error": "In our tests of r²SCAN on nine mostly stiff crystals without moments, the gap's dE/d ln V was on average 1.0 eV from the measured one and its dE/dP 7 meV per GPa, though a soft crystal's error per GPa can be many times that."}, "notes": ["The remaining notes are on the crystal's structure and ground state.", "The gap in r²SCAN is typically 20 to 30% too narrow, by our tests."], "structure": {"cell": {"a": 6.742, "b": 15.815, "c": 6.06, "beta": 110.28}, "sites": [["Ba", "4a", 0, 0.154, 0], ["B", "4a", 0.0717, 0.481, 0.9011], ["B", "4a", 0.3121, 0.1331, 0.5867], ["S", "4a", 0.1201, 0.2154, 0.537], ["S", "4a", 0.2487, 0.4876, 0.7144], ["S", "4a", 0.3169, 0.0498, 0.7939], ["S", "4a", 0.4776, 0.1351, 0.4041]], "relaxed_in": "r²SCAN", "starting_structure": "a measured one from the Crystallography Open Database"}, "values": {"gap_slope_with_pressure_meV_per_GPa": -40.1, "gap_slope_with_log_volume_eV": 1.1, "least_direct_gap_slope_with_log_volume_eV": 2.22, "hydrostatic_bulk_modulus_GPa": 27.5}, "ground_state": {"method": "r²SCAN", "program": "dft", "energy_above_hull_meV_per_atom": 0, "band_gap_eV": 3.04, "magnetic_order": "none"}, "notes_on_the_results": {"notes": ["With 2% less and more volume (steps of 0.02 in ln V), and the shape and atoms relaxed, the pressure changes by +0.57 and −0.52 GPa, which is a bulk modulus of 27.5 GPa. Each 1% of volume changes a by 0.43%, b by 0.24% and c by 0.13%, and the angles too.", "The r²SCAN gap changes by −26 meV when squeezed and by +18 meV when stretched, so dE/d ln V is 1.10 eV and dE/dP is −40.1 meV per GPa.", "The least direct gap changes by −46 meV when squeezed and by +43 meV when stretched, so its dE/d ln V is 2.22 eV and its dE/dP is −80.7 meV per GPa."]}, "run_times": {"this_property": ["r²SCAN relaxation in a fixed cell, 9 runs (14 atoms, 120 k-points): from 18 s (4 steps) to 74 s (7 steps) on 16 vCPUs, summing to 5.2 min.", "r²SCAN single point with band energies, 3 runs (14 atoms, bands at 65 k-points): from 8 s to 14 s (both of those: 36 k-points) on 16 vCPUs, summing to 34 s.", "Together these used 93 vCPU-minutes."]}}